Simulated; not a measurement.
{"formula": "BaSrMn2O6", "space_group": "P6_3/mmc", "property": "relaxed structure and formation energy", "method": {"name": "r²SCAN+U (U = 1.7 eV on Mn)", "program": "dft", "known_error": "On oxides and halides with a U in our tests, it missed measured formation enthalpies by 0.03 eV per atom and volumes by 1% on average. Its competing phases and elements may have used any of our builds. Put on one zero, their energies agreed within 0.13 meV per atom in nine of ten, but about one magnetic run in fifty ended in another state."}, "notes": ["A learned potential took the relaxation's first steps, and DFT finished it. No distortion of lower symmetry was looked for, except any that an order of spins or orbitals brings, so the crystal may be unstable against one.", "The hull is built from a list of measured and predicted phases of these elements, in the same method. Most of those were relaxed by a learned potential and then loosely by DFT, which in a few left the potential's cell as it was.", "The energies of the metals with a U, and of O₂, F₂ and Cl₂, each have a shift that is fitted to measured formation enthalpies.", "A label such as O1 counts that element's sites, in the structure's order.", "The formation energy is relative to bcc Ba, fcc Sr (ferromagnetic in r²SCAN, unlike the real metal; the moments lower that metal by about 8 meV per Sr atom), Mn's fitted energy and O₂'s fitted energy.", "Our list of phases has no other structure of this formula, so none was compared.", "The relaxed crystal is itself among the listed phases, one from the Materials Project.", "In our tests on oxides, the gap in r²SCAN with a U missed measured ones by 0.5 eV on average, and was about as often too wide as too narrow.", "r²SCAN+U can choose the wrong magnetic order, or give one to a crystal that really has none."], "structure": {"cell": {"a": 5.566, "c": 9.108}, "sites": [["Ba", "2a", 0, 0, 0], ["Sr", "2c", "1/3", "2/3", 0.25], ["Mn", "4f", "1/3", "2/3", 0.6122], ["O", "6g", 0.5, 0, 0], ["O", "6h", 0.8146, 0.6292, 0.25]], "relaxed_in": "r²SCAN+U (U = 1.7 eV on Mn)", "before_relaxation": {"source": "a calculated one from the Materials Project", "space_group": "P6_3/mmc", "cell": {"a": 5.646, "c": 9.276}, "sites": [["Ba", "2a", 0, 0, 0], ["Sr", "2c", "1/3", "2/3", 0.25], ["Mn", "4f", "1/3", "2/3", 0.6116], ["O", "6g", 0.5, 0, 0], ["O", "6h", 0.8149, 0.6298, 0.25]]}}, "values": {"formation_energy_eV_per_atom": -2.543, "energy_above_hull_meV_per_atom": 2, "band_gap_eV": 2.27, "gap_is_direct": true, "least_direct_gap_eV": 2.27, "density_g_per_cm3": 5.86, "volume_Å3_per_atom": 12.22, "magnetic_order": "antiferromagnetic", "kind_of_order_is_decided_in_this_method": true, "net_moment_μB_per_formula_unit": 0.0, "dimensions_of_bonding": 3, "is_polar": false, "nearest_neighbours_Å": {"Mn–O": 1.9, "Ba–O": 2.78, "Sr–O": 2.79}, "neighbours": {"Ba": "12 O (6 at 2.78 and 6 at 2.89 Å) [BaO₁₂ cuboctahedron]", "Sr": "12 O at 2.79 Å [SrO₁₂ anticuboctahedron]", "Mn": "6 O at 1.90 Å [MnO₆ octahedron, angles 81 to 94°]", "O1": "2 Mn at 1.90 Å (180° apart), 2 Ba at 2.78 Å and 2 Sr at 2.79 Å", "O2": "2 Mn at 1.90 Å (83° apart), 2 Sr at 2.79 Å and 2 Ba at 2.89 Å"}, "shortest_distances_of_other_pairs_Å": {"Mn–Mn": 2.51, "Sr–Mn": 3.3, "Ba–Mn": 3.37, "Ba–Sr": 3.94}, "lowest_mixture_of_other_formulas": [{"formula": "BaMnO3", "space_group": "P6_3mc", "share_of_atoms": 0.5, "formation_energy_eV_per_atom": -2.539, "structure_is_from": "the Materials Project"}, {"formula": "SrMnO3", "space_group": "C222_1", "share_of_atoms": 0.5, "formation_energy_eV_per_atom": -2.551, "structure_is_from": "the Materials Project"}], "energy_above_that_mixture_meV_per_atom": 2}, "notes_on_the_results": {"notes": ["Through its 12 O, Ba shares faces with 2 Ba, 6 Sr and 6 Mn, and corners with 6 Ba and 6 Mn. Through its 12 O, Sr shares faces with 6 Ba and 8 Mn, and corners with 12 Sr. Through its 6 O, Mn shares faces with 3 Ba, 4 Sr and 1 Mn, and corners with 3 Ba and 3 Mn (Mn–O–Mn 180°).", "Occupations of the d shells' natural orbitals, out of 1 for each spin, with U = 1.7 eV on Mn: Mn, majority 0.99 × 3, 0.48 × 2 and minority 0.32 × 2, 0.15 × 3.", "The band gap is direct, at Γ."]}, "run_times": {"relaxation_and_ground_state": ["r²SCAN+U single point, 7 runs (20 atoms, 48 k-points): from 9 s (light settings) to 19 s (spin-polarised, light settings) on 4 vCPUs (AMD EPYC), summing to 99 s.", "r²SCAN+U single point, 6 runs (spin-polarised): from 13 s (40 atoms, 24 k-points, light settings) to 22 s (20 atoms, 196 k-points) on 16 vCPUs (AMD EPYC), summing to 97 s.", "r²SCAN+U relaxation, 3 runs (20 atoms, 48 k-points, spin-polarised): from 11 s (6 steps) to 19 s (5 steps) on 16 vCPUs (AMD EPYC), summing to 46 s.", "r²SCAN+U single point with band energies, 2 runs (20 atoms, 196 k-points, spin-polarised): 18 s (bands at 3 k-points) and 29 s (bands at 48 k-points) on 16 vCPUs (AMD EPYC).", "Together these used 57 vCPU-minutes."]}}